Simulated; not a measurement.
{"series": "The Co–Si system: Hall coefficients", "what_changes": "the structure, and the share of Si where the formulas differ", "about": "These values are gathered from the members' own records, and the series may have further members that aren't given here. A pair of members is compared in the methods that have both. The methods disagree on it if two put it in opposite orders, each by more than any stated margin, and it's otherwise too close to tell if one is within that margin. Signs are counted likewise. A percentage is null where the mean size is within the margin. Agreement between methods doesn't show that they're right.", "quantities": [{"quantity": "the mean weak-field Hall coefficient at 295 K, for equal mean free paths, in 1e-10 m³/C", "methods_and_checks": [{"for": ["Co2Si (Pnma)"], "about": "Plane-wave PAW DFT, on perfect crystals at zero pressure, some of which may really be disordered, or stable only at another pressure or temperature. The main method is r²SCAN. Every method takes the main one's 0 K lattice. The transport is semiclassical, and the scattering isn't calculated: all states are assumed to have equal paths. The mean is a third of the Hall tensor's trace, and is negative for electrons. Our lab check had no magnet. In 31 nonmagnetic metals our Hall coefficients missed it: for equal paths the main method's differed from the measured ones by a median of about 60%, and had the wrong sign in 6 of the 29 that aren't near zero. Some of those measurements are themselves doubtful."}, {"for": ["CoSi (P2_13)", "CoSi2 (Fm-3m)"], "about": "Plane-wave PAW DFT, on perfect crystals at zero pressure, some of which may really be disordered, or stable only at another pressure or temperature. The main method is r²SCAN. Every method takes the main one's 0 K lattice. The transport is semiclassical, and the scattering isn't calculated: all states are assumed to have equal paths. The mean is a third of the Hall tensor's trace, and is negative for electrons. Our Hall coefficients missed their lab check, which was fixed beforehand for equal paths. In 15 nonmagnetic compounds at room temperature, two of them silicides and none an aluminide, the main method's differed from the measured ones by a median 59%, with one sign wrong, and 5 of 14 elements' signs were wrong too. For equal times the compounds' differed by 57%, with no sign wrong. With the phonons' own scattering they differed by 39%, with no sign wrong, in the 14 that gave a value. Most of the measurements are of films or were read off figures, and three doubtful ones were left out. Other studies of three of our worst misses, which we looked for only afterwards, differ from those used by up to tenfold and lie nearer to ours, so these figures may overstate our errors up to twofold."}], "members": [{"member": "Co2Si (Pnma)"}, {"member": "CoSi (P2_13)", "note": "In HSE06 its Fermi surface is small, so a slight shift of its bands or slight doping could change these values greatly. In HSE06 the program warned of a possible lower state, with a gap or unpaired spins, though true metals can get that warning too. None was searched for. At 0 K, finer settings move r²SCAN's Hall tensor for equal paths by over 5% of its largest component. In r²SCAN its bands' parts of the mean Hall coefficient for equal paths nearly cancel, so unequal scattering could change even its sign. ", "r²SCAN": -17.4, "PBEsol": -8.85, "LAK": -29.3, "HSE06": -191.0}, {"member": "CoSi2 (Fm-3m)", "note": "In HSE06 the program warned of a possible lower state, with a gap or unpaired spins, though true metals can get that warning too. None was searched for.", "r²SCAN": 2.23, "PBEsol": 2.21, "LAK": 2.24, "HSE06": 2.22}]}, {"quantity": "the mean weak-field Hall coefficient at 295 K, for equal relaxation times, in 1e-10 m³/C", "methods_and_checks": [{"for": ["Co2Si (Pnma)"], "about": "Plane-wave PAW DFT, on perfect crystals at zero pressure, some of which may really be disordered, or stable only at another pressure or temperature. The main method is r²SCAN. Every method takes the main one's 0 K lattice. The transport is semiclassical, and the scattering isn't calculated: all states are assumed to have equal times. The mean is a third of the Hall tensor's trace, and is negative for electrons. Our lab check had no magnet. In 31 nonmagnetic metals our Hall coefficients missed it: for equal paths the main method's differed from the measured ones by a median of about 60%, and had the wrong sign in 6 of the 29 that aren't near zero. Some of those measurements are themselves doubtful."}, {"for": ["CoSi (P2_13)", "CoSi2 (Fm-3m)"], "about": "Plane-wave PAW DFT, on perfect crystals at zero pressure, some of which may really be disordered, or stable only at another pressure or temperature. The main method is r²SCAN. Every method takes the main one's 0 K lattice. The transport is semiclassical, and the scattering isn't calculated: all states are assumed to have equal times. The mean is a third of the Hall tensor's trace, and is negative for electrons. Our Hall coefficients missed their lab check, which was fixed beforehand for equal paths. In 15 nonmagnetic compounds at room temperature, two of them silicides and none an aluminide, the main method's differed from the measured ones by a median 59%, with one sign wrong, and 5 of 14 elements' signs were wrong too. For equal times the compounds' differed by 57%, with no sign wrong. With the phonons' own scattering they differed by 39%, with no sign wrong, in the 14 that gave a value. Most of the measurements are of films or were read off figures, and three doubtful ones were left out. Other studies of three of our worst misses, which we looked for only afterwards, differ from those used by up to tenfold and lie nearer to ours, so these figures may overstate our errors up to twofold."}], "members": [{"member": "Co2Si (Pnma)"}, {"member": "CoSi (P2_13)", "note": "In HSE06 its Fermi surface is small, so a slight shift of its bands or slight doping could change these values greatly. In HSE06 the program warned of a possible lower state, with a gap or unpaired spins, though true metals can get that warning too. None was searched for. At 0 K, finer settings move r²SCAN's Hall tensor for equal paths by over 5% of its largest component. In r²SCAN its bands' parts of the mean Hall coefficient for equal paths nearly cancel, so unequal scattering could change even its sign. ", "r²SCAN": -93.1, "PBEsol": -72.1, "LAK": -117.0, "HSE06": -522.0}, {"member": "CoSi2 (Fm-3m)", "note": "In HSE06 the program warned of a possible lower state, with a gap or unpaired spins, though true metals can get that warning too. None was searched for.", "r²SCAN": 2.33, "PBEsol": 2.3, "LAK": 2.37, "HSE06": 2.2}]}, {"quantity": "the transverse magnetoresistance at 295 K, in 10 T and for a path of 10 nm, in %", "methods_and_checks": ["Plane-wave PAW DFT, on perfect crystals at zero pressure, some of which may really be disordered, or stable only at another pressure or temperature. The main method is r²SCAN. Every method takes the main one's 0 K lattice. The transport is semiclassical, and the scattering isn't calculated: all states are assumed to have equal paths. It's a mean over three axes at right angles, and has no lab check."], "members": [{"member": "Co2Si (Pnma)"}, {"member": "CoSi (P2_13)", "note": "In HSE06 its Fermi surface is small, so a slight shift of its bands or slight doping could change these values greatly. In HSE06 the program warned of a possible lower state, with a gap or unpaired spins, though true metals can get that warning too. None was searched for.", "r²SCAN": 1.6, "PBEsol": 1.6, "LAK": 1.6, "HSE06": 2.5}, {"member": "CoSi2 (Fm-3m)", "note": "In HSE06 the program warned of a possible lower state, with a gap or unpaired spins, though true metals can get that warning too. None was searched for.", "r²SCAN": 0.18, "PBEsol": 0.21, "LAK": 0.16, "HSE06": 0.17}]}, {"quantity": "the mean weak-field Hall coefficient at 295 K, for the phonons' own scattering, in 1e-10 m³/C", "methods_and_checks": ["Plane-wave PAW DFT, on perfect crystals at zero pressure, some of which may really be disordered, or stable only at another pressure or temperature. The main method is r²SCAN. The linearised Boltzmann equation was solved at 295 K, at each functional's own 0 K lattice and without spin–orbit coupling, with harmonic phonons and their couplings from density-functional perturbation theory. It leaves out thermal expansion, anharmonicity, defects and all other scattering. The mean is a third of the Hall tensor's trace, and is negative for electrons. Our Hall coefficients missed their lab check, which was fixed beforehand for equal paths. In 15 nonmagnetic compounds at room temperature, two of them silicides and none an aluminide, the main method's differed from the measured ones by a median 59%, with one sign wrong, and 5 of 14 elements' signs were wrong too. For equal times the compounds' differed by 57%, with no sign wrong. With the phonons' own scattering they differed by 39%, with no sign wrong, in the 14 that gave a value. Most of the measurements are of films or were read off figures, and three doubtful ones were left out. Other studies of three of our worst misses, which we looked for only afterwards, differ from those used by up to tenfold and lie nearer to ours, so these figures may overstate our errors up to twofold."], "members": [{"member": "CoSi (P2_13)", "note": "In HSE06 its Fermi surface is small, so a slight shift of its bands or slight doping could change these values greatly. In HSE06 the program warned of a possible lower state, with a gap or unpaired spins, though true metals can get that warning too. None was searched for.", "r²SCAN": -159.0}, {"member": "CoSi2 (Fm-3m)", "note": "In HSE06 the program warned of a possible lower state, with a gap or unpaired spins, though true metals can get that warning too. None was searched for.", "r²SCAN": 2.19, "PBEsol": 2.15, "RPBE": 2.24}]}]}